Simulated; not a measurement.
{"formula": "C4H4N2NiO10V4", "space_group": "Cmcm", "property": "Bader charges", "method": {"name": "r²SCAN+rVV10, with Bader's analysis of the density", "program": "our DFT code", "known_error": "In our tests on over 100 crystals, our DFT code's and VASP's mean charges of an element differed by 0.01 e in the median, and by about 0.3 e at most, in perchlorates, where our DFT code's match a calculation with all the electrons."}, "notes": ["Sites are numbered by element in the order of the structure's list, and are given only where an element's atoms differ by 0.05 e or more.", "A Bader charge is not an oxidation state: in a salt it's usually smaller, and in an alloy it also counts how the atoms share the space.", "Our own script averages the atoms' charges, and gives any maximum of the density on a bond between two like atoms of a non-metal or metalloid to those atoms.", "The remaining notes are on the crystal's structure and ground state.", "Without a U, the gap in r²SCAN+rVV10 of a compound with moments on an open d shell can be several times too narrow.", "r²SCAN+rVV10 can choose the wrong magnetic order, or give one to a crystal that really has none."], "structure": {"cell": {"a": 14.051, "b": 6.81, "c": 11.488}, "sites": [["Ni", "4c", 0, 0.1926, 0.25], ["V", "16h", 0.2102, 0.1378, 0.1052], ["C", "8f", 0, 0.2062, 0.6503], ["C", "8f", 0, 0.4093, 0.651], ["O", "8g", 0.245, 0.6154, 0.25], ["O", "16h", 0.0981, 0.1928, 0.1242], ["O", "16h", 0.2208, 0.1322, 0.5693], ["N", "4c", 0, 0.4901, 0.25], ["N", "4c", 0, 0.8942, 0.25], ["H", "8f", 0, 0.1246, 0.5695], ["H", "8f", 0, 0.4957, 0.5727]], "relaxed_in": "r²SCAN+rVV10", "starting_structure": "a measured one from the Crystallography Open Database"}, "values": {"mean_charges_e": {"Ni": 1.39, "V": 2.22, "C": 0.58, "O": -1.05, "N": -1.3, "H": 0.12}, "charges_of_unlike_sites_e": {"O1": -1.02, "O2": -0.94, "O3": -1.17}, "mean_basin_volumes_Å3": {"Ni": 8.2, "V": 7.6, "C": 9.6, "O": 15.2, "N": 12.4, "H": 5.1}}, "ground_state": {"method": "r²SCAN+rVV10", "program": "our DFT code", "energy_above_hull_meV_per_atom": 118, "magnetic_order": "ferromagnetic"}, "run_times": {"this_property": ["Our DFT code, r²SCAN+rVV10 single point with Bader charges (50 atoms, 96 k-points, spin-polarised): 90 s on 16 vCPUs (AMD EPYC)."]}}